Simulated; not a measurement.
{"subject": "A step of wet etching: the Si–N bond of Si(OPO(OH)₂)(OH)₂–NHSiH₃, attacked in water by water, helped by H₃PO₄, with 3 further water molecules", "context": "The cluster is a free molecule that stands for one site of nitride in phosphoric acid, with no lattice to hold it. The etchant is met in hot phosphoric acid. Clusters and etchants are crossed systematically, so this needn't be a workable etch, and one step's rate isn't a film's etch rate.", "cluster_smiles": "O=P(O)(O)O[Si:1](O)(O)[NH:2][SiH3]", "etchant_smiles": "[OH2:3].OP(O)(O)=O", "numbered_atoms": "1 is the centre, 2 leaves it, and 3 or an atom like it attacks. Protons on N, O, S and halogens are free to move, so the names are of the starting forms.", "total_charge": 0, "method": {"search": "A learned potential (OrbMol-v2), with a correction for the solvent that we fitted to DFT, searched at random for the complexes, intermediates and saddles, with protons passing directly or by way of the other molecules. It kept only paths on which the named etchant breaks the named bond, though a water may bind the centre too, and which leave the cluster's other bonds whole. So an attack by another of the molecules, on another bond or on a capping group may be faster. Most of that search ran on a quicker network that we taught to copy the potential, which then refined the lowest. All structures are closed shells, so no path by way of radicals, or of the solid's own electrons and holes, was searched.", "structures_and_vibrations": "B3LYP-D4 in PySCF, in a C-PCM continuum of water with SMD's radii (but at least 2 Å for metals), then converged the lowest candidates, followed each saddle downhill to both its ends by relaxations in short steps, and gave the vibrations, by differences of its forces. Its basis is def2-SVP on H to F, and def2-TZVP on heavier atoms without the main groups' f functions, with diffuse functions on N, chalcogens and halogens. Every structure, vibration and energy here is from DFT or beyond. ", "energies": "Final energies are single points by PySCF, in the def2-TZVPD basis with density fitting, in SMD's continuum of water at 25 °C, with SMD18's radii for Br and I and at least 2 Å for each metal. Elements past Kr have def2's scalar-relativistic core potentials, and there is no other relativity, no spin–orbit coupling and no counterpoise correction. The second continuum is C-PCM, with 1.2 times the van der Waals radii (1.32 Å for H, and at least 2.4 Å for metals) and no surface tensions. The values in a vacuum are on the same structures. There most ions with two or more negative charges don't bind their last electrons, which only the basis holds in. CCSD(T) is a composite estimate of its basis limit in a vacuum, with ωB97M-V's solvation energy added: Hartree–Fock in quadruple zeta, MP2's correlation extrapolated from triple and quadruple zeta (both by PySCF), and Psi4's DLPNO-CCSD(T) less its local MP2 in triple zeta, with its normal cut-offs, but for a tight one on pairs and looser ones on triples. The bases are jun-cc-pV(n+d)Z for H, B to F and Al to Cl, cc-pwCVnZ for the d block, and aug-cc-pwCVnZ less its highest diffuse shell for the heavier p block, with core potentials from Cu on. The d block's outer cores and the heavier p block's d shells are correlated, and other cores are frozen. On 14 small reactions of ours, the local approximation was 0.014 eV (0.6% of their mean size) from canonical CCSD(T) on average, and at most 0.04 eV (3%), and bound every complex a little too weakly.", "charges_and_bond_orders": "Charges, Wiberg's bond orders (both in intrinsic atomic orbitals) and frontier levels are ωB97M-V's in SMD. Atoms are numbered by their lines in that point's own structure, and angles are in degrees.", "free_energies": "A free energy adds to each method's energy the zero-point and thermal terms of a rigid rotor and harmonic oscillator, with Grimme's free-rotor entropy for soft modes, at 1 mol/L. Each state is the lowest arrangement that was found for it, with no symmetry number or entropy of conformers, so values are for one bond. Changes of conformer and of hydrogen bonds, the moves of protons away from an intermediate's centre or within the reactants' and products' complexes, and a metal's uptake of water are all taken to be fast.", "barriers_and_rates": "The barrier is the largest rise in free energy along the path, from the separate reactants, their complex, or any intermediate that is reached before that rise's top. B3LYP-D4, with estimated thermal terms, judges which minima off the path are so reached. But where such a minimum seemed deep enough to raise the barrier, and its way in lay within about 30 kJ/mol of that top, ωB97M-V at 25 °C settles it for all methods. Every method's barrier is along the path that is lowest by ωB97M-V, which needn't be its own lowest. Rates are Eyring's, with no tunnelling or recrossing. The continuum is that of pure water at 25 °C at every temperature, which is a rough stand-in for a hot or concentrated bath, and its own entropy is counted in the energy. Bringing molecules together costs a gas's entropy here, so a barrier from the separate reactants probably grows too fast with temperature, by roughly 15 kJ/mol in 100 K, and these rates give no reliable activation energy."}, "known_errors": "These calculations missed their check against measurements, in every method. On 31 measured rates of molecules in water, ωB97M-V's barriers are 13 kJ/mol (17%) off on average, which is over a hundredfold in rate. It orders 49 of 53 clearly different pairs of molecules' rates rightly, but its differences are about as far off as the measured ones are large. Against 19 etch rates of Si, Ge and their compounds, each taken as one site's barrier, it's 27 kJ/mol (30%) off, and orders only 16 of 21 clear pairs rightly, so it doesn't predict selectivities. Its 22 activation energies are 30 kJ/mol (51%) too low on average. No molecule tested an oxidation, fluoride's attack on Si, or any bond of Si or Ge but Si–O, and nothing tested HfO₂, ZrO₂, a low-k film or any III–V compound but AlN. For Si–N bonds, ωB97M-V's barriers are 38 kJ/mol (40%) too low on average against six etch rates of silicon nitride, and they wrongly make it faster than silica in dilute HF. Water's own path also runs in such a bath, so a barrier above water's doesn't mean that this etchant slows the step. In our own tests, three new searches in place of the one, with an earlier and less thorough way of following them up, moved 102 barriers by 4 kJ/mol (6%) on average, 13 of them by over 10, and by at most 26. Converging and vibrating the structures again in a triple-zeta basis on every atom moved 21 smaller cases' barriers by 1.2 kJ/mol (1.4%) on average, and by at most 4. The forces leave out the grid's response. Adding it, on a finer grid, moved 34 structures' free energies by 0.3 kJ/mol on average (0.4% of a typical barrier), and by at most 3.", "separate_reactants": {"about": "The zero of every level is the cluster alone at 1 mol/L, and the etchant together with its waters at 1 mol/L, each in the continuum.", "cluster": {"centre": "Si6", "centre's_charge": 1.92, "centre's_neighbours": [{"atoms": "Si6–N9", "group": "NH(Si), which leaves", "length_ang": 1.685, "bond_order": 0.82, "charge": -1.21, "hydrogen_bonds_accepted": 0}, {"atoms": "Si6–O5", "group": "O(P)", "length_ang": 1.676, "bond_order": 0.62, "charge": -0.97, "hydrogen_bonds_accepted": 0, "angle_from_the_leaving_atom": 114}, {"atoms": "Si6–O7", "group": "OH", "length_ang": 1.639, "bond_order": 0.74, "charge": -0.89, "hydrogen_bonds_accepted": 1, "angle_from_the_leaving_atom": 113}, {"atoms": "Si6–O8", "group": "OH", "length_ang": 1.624, "bond_order": 0.79, "charge": -0.9, "hydrogen_bonds_accepted": 0, "angle_from_the_leaving_atom": 107}], "highest_filled_eV": -10.214, "lowest_empty_eV": 0.597}, "etchant_with_its_waters": {"molecules": "H₃PO₄ + 4 H₂O", "highest_filled_eV": -11.133}}, "mechanism": "associative: the centre takes a new group, and the bond breaks afterwards", "lowest_path_found": [{"point": "the reactants' complex", "molecules": "Si₂H₉PNO₆⁺ + H₂PO₄⁻ + 4 H₂O", "free_energy_at_25_C_kJ_per_mol": {"ωB97M-V": 0.6, "PBE0-D3(BJ)": -17.3, "r²SCAN-D4": -15.9, "LC-ωPBE-D3(BJ)": -7.8, "ωB97M-V in C-PCM": 1.5}, "energy_without_thermal_terms_by_ωB97M-V_kJ_per_mol": -72.1, "centre": "Si6", "centre's_charge": 1.93, "centre's_neighbours": [{"atoms": "Si6–N9", "group": "NH₂(Si), which leaves", "length_ang": 1.808, "bond_order": 0.57, "charge": -0.98, "hydrogen_bonds_accepted": 0}, {"atoms": "Si6–O5", "group": "O(P)", "length_ang": 1.634, "bond_order": 0.68, "charge": -0.98, "hydrogen_bonds_accepted": 0, "angle_from_the_leaving_atom": 100}, {"atoms": "Si6–O7", "group": "OH", "length_ang": 1.602, "bond_order": 0.84, "charge": -0.92, "hydrogen_bonds_accepted": 0, "angle_from_the_leaving_atom": 108}, {"atoms": "Si6–O8", "group": "OH", "length_ang": 1.6, "bond_order": 0.85, "charge": -0.91, "hydrogen_bonds_accepted": 0, "angle_from_the_leaving_atom": 109}]}, {"point": "saddle 1", "what": "Between the two ends of its descents, Si6–O18 forms.", "unstable_mode_per_cm": "133i", "that_mode_mostly_changes": ["Si6–O18"], "free_energy_at_25_C_kJ_per_mol": {"ωB97M-V": 16.8, "PBE0-D3(BJ)": 9.1, "r²SCAN-D4": 5.8, "LC-ωPBE-D3(BJ)": 13.1, "ωB97M-V in C-PCM": 23.6}, "energy_without_thermal_terms_by_ωB97M-V_kJ_per_mol": -63.5, "centre": "Si6", "centre's_charge": 1.89, "centre's_neighbours": [{"atoms": "Si6–N9", "group": "NH₂(Si), which leaves", "length_ang": 1.863, "bond_order": 0.52, "charge": -0.95, "hydrogen_bonds_accepted": 0}, {"atoms": "Si6–O5", "group": "O(P)", "length_ang": 1.631, "bond_order": 0.69, "charge": -0.98, "hydrogen_bonds_accepted": 0, "angle_from_the_leaving_atom": 94}, {"atoms": "Si6–O7", "group": "OH", "length_ang": 1.61, "bond_order": 0.81, "charge": -0.92, "hydrogen_bonds_accepted": 0, "angle_from_the_leaving_atom": 100}, {"atoms": "Si6–O8", "group": "OH", "length_ang": 1.627, "bond_order": 0.79, "charge": -0.9, "hydrogen_bonds_accepted": 0, "angle_from_the_leaving_atom": 96}, {"atoms": "Si6–O18", "group": "OH₂", "length_ang": 2.363, "bond_order": 0.19, "charge": -0.74, "hydrogen_bonds_accepted": 0, "angle_from_the_leaving_atom": 176}]}, {"point": "intermediate 1", "what": "an adduct", "molecules": "Si₂H₁₁PNO₇⁺ + H₂PO₄⁻ + 3 H₂O", "free_energy_at_25_C_kJ_per_mol": {"ωB97M-V": -2.4, "PBE0-D3(BJ)": -9.6, "r²SCAN-D4": -15.3, "LC-ωPBE-D3(BJ)": -8.4, "ωB97M-V in C-PCM": 1.1}, "energy_without_thermal_terms_by_ωB97M-V_kJ_per_mol": -88.9, "centre": "Si6", "centre's_charge": 1.87, "centre's_neighbours": [{"atoms": "Si6–N9", "group": "NH₂(Si), which leaves", "length_ang": 1.972, "bond_order": 0.45, "charge": -0.93, "hydrogen_bonds_accepted": 0}, {"atoms": "Si6–O5", "group": "O(P)", "length_ang": 1.67, "bond_order": 0.63, "charge": -0.98, "hydrogen_bonds_accepted": 0, "angle_from_the_leaving_atom": 92}, {"atoms": "Si6–O7", "group": "OH", "length_ang": 1.658, "bond_order": 0.72, "charge": -0.87, "hydrogen_bonds_accepted": 1, "angle_from_the_leaving_atom": 93}, {"atoms": "Si6–O8", "group": "OH", "length_ang": 1.651, "bond_order": 0.74, "charge": -0.89, "hydrogen_bonds_accepted": 0, "angle_from_the_leaving_atom": 85}, {"atoms": "Si6–O18", "group": "OH₂", "length_ang": 1.808, "bond_order": 0.48, "charge": -0.72, "hydrogen_bonds_accepted": 0, "angle_from_the_leaving_atom": 176}]}, {"point": "saddle 2", "what": "Between the two ends of its descents, H36 moves from O18 to O12.", "unstable_mode_per_cm": "524i", "that_mode_mostly_changes": ["O12–H36", "O18–H36"], "free_energy_at_25_C_kJ_per_mol": {"ωB97M-V": -5.4, "PBE0-D3(BJ)": -15.2, "r²SCAN-D4": -22.3, "LC-ωPBE-D3(BJ)": -13.6, "ωB97M-V in C-PCM": -2.3}, "energy_without_thermal_terms_by_ωB97M-V_kJ_per_mol": -81.3, "note": "By ωB97M-V, with the thermal terms, it lies under a neighbouring minimum, and so is no barrier from that side.", "centre": "Si6", "centre's_charge": 1.87, "centre's_neighbours": [{"atoms": "Si6–N9", "group": "NH₂(Si), which leaves", "length_ang": 1.983, "bond_order": 0.44, "charge": -0.93, "hydrogen_bonds_accepted": 0}, {"atoms": "Si6–O5", "group": "O(P)", "length_ang": 1.671, "bond_order": 0.63, "charge": -0.98, "hydrogen_bonds_accepted": 0, "angle_from_the_leaving_atom": 91}, {"atoms": "Si6–O7", "group": "OH", "length_ang": 1.66, "bond_order": 0.72, "charge": -0.87, "hydrogen_bonds_accepted": 1, "angle_from_the_leaving_atom": 92}, {"atoms": "Si6–O8", "group": "OH", "length_ang": 1.654, "bond_order": 0.74, "charge": -0.89, "hydrogen_bonds_accepted": 0, "angle_from_the_leaving_atom": 85}, {"atoms": "Si6–O18", "group": "OH₂", "length_ang": 1.79, "bond_order": 0.51, "charge": -0.76, "hydrogen_bonds_accepted": 0, "angle_from_the_leaving_atom": 177}], "other_changing_bonds": [{"atoms": "O12–H36", "length_ang": 1.233, "bond_order": 0.39}, {"atoms": "O18–H36", "length_ang": 1.178, "bond_order": 0.43}]}, {"point": "intermediate 2", "what": "an adduct", "molecules": "Si₂H₁₀PNO₇ + H₂PO₄⁻ + H₃O⁺ + 2 H₂O", "free_energy_at_25_C_kJ_per_mol": {"ωB97M-V": -4.2, "PBE0-D3(BJ)": -14.0, "r²SCAN-D4": -19.6, "LC-ωPBE-D3(BJ)": -13.3, "ωB97M-V in C-PCM": 3.6}, "energy_without_thermal_terms_by_ωB97M-V_kJ_per_mol": -85.9, "centre": "Si6", "centre's_charge": 1.87, "centre's_neighbours": [{"atoms": "Si6–N9", "group": "NH₂(Si), which leaves", "length_ang": 2.027, "bond_order": 0.41, "charge": -0.93, "hydrogen_bonds_accepted": 0}, {"atoms": "Si6–O5", "group": "O(P)", "length_ang": 1.678, "bond_order": 0.62, "charge": -0.98, "hydrogen_bonds_accepted": 0, "angle_from_the_leaving_atom": 89}, {"atoms": "Si6–O7", "group": "OH", "length_ang": 1.679, "bond_order": 0.68, "charge": -0.85, "hydrogen_bonds_accepted": 1, "angle_from_the_leaving_atom": 89}, {"atoms": "Si6–O8", "group": "OH", "length_ang": 1.662, "bond_order": 0.73, "charge": -0.9, "hydrogen_bonds_accepted": 0, "angle_from_the_leaving_atom": 83}, {"atoms": "Si6–O18", "group": "OH", "length_ang": 1.726, "bond_order": 0.6, "charge": -0.86, "hydrogen_bonds_accepted": 1, "angle_from_the_leaving_atom": 178}]}, {"point": "saddle 3", "what": "Between the two ends of its descents, Si6–N9 breaks.", "unstable_mode_per_cm": "149i", "that_mode_mostly_changes": ["Si6–N9"], "free_energy_at_25_C_kJ_per_mol": {"ωB97M-V": 3.5, "PBE0-D3(BJ)": -3.1, "r²SCAN-D4": -9.8, "LC-ωPBE-D3(BJ)": 0.3, "ωB97M-V in C-PCM": 10.7}, "energy_without_thermal_terms_by_ωB97M-V_kJ_per_mol": -71.0, "centre": "Si6", "centre's_charge": 1.92, "centre's_neighbours": [{"atoms": "Si6–N9", "group": "NH₂(Si), which leaves", "length_ang": 2.557, "bond_order": 0.17, "charge": -0.99, "hydrogen_bonds_accepted": 0}, {"atoms": "Si6–O5", "group": "O(P)", "length_ang": 1.646, "bond_order": 0.67, "charge": -0.97, "hydrogen_bonds_accepted": 0, "angle_from_the_leaving_atom": 82}, {"atoms": "Si6–O7", "group": "OH", "length_ang": 1.649, "bond_order": 0.72, "charge": -0.85, "hydrogen_bonds_accepted": 1, "angle_from_the_leaving_atom": 81}, {"atoms": "Si6–O8", "group": "OH", "length_ang": 1.635, "bond_order": 0.76, "charge": -0.89, "hydrogen_bonds_accepted": 0, "angle_from_the_leaving_atom": 76}, {"atoms": "Si6–O18", "group": "OH", "length_ang": 1.673, "bond_order": 0.67, "charge": -0.87, "hydrogen_bonds_accepted": 1, "angle_from_the_leaving_atom": 179}]}, {"point": "the products' complex", "molecules": "SiH₅PO₇ + H₂PO₄⁻ + SiH₆N⁺ + 3 H₂O", "free_energy_at_25_C_kJ_per_mol": {"ωB97M-V": -65.2, "PBE0-D3(BJ)": -78.0, "r²SCAN-D4": -80.2, "LC-ωPBE-D3(BJ)": -70.0, "ωB97M-V in C-PCM": -65.2}, "energy_without_thermal_terms_by_ωB97M-V_kJ_per_mol": -140.5, "centre": "Si6", "centre's_charge": 1.95, "centre's_neighbours": [{"atoms": "Si6–N9", "group": "NH₃(Si), which leaves", "length_ang": 3.905, "bond_order": 0, "charge": -0.79, "hydrogen_bonds_accepted": 0}, {"atoms": "Si6–O5", "group": "O(P)", "length_ang": 1.664, "bond_order": 0.63, "charge": -0.98, "hydrogen_bonds_accepted": 0}, {"atoms": "Si6–O7", "group": "OH", "length_ang": 1.606, "bond_order": 0.82, "charge": -0.94, "hydrogen_bonds_accepted": 0}, {"atoms": "Si6–O8", "group": "OH", "length_ang": 1.636, "bond_order": 0.73, "charge": -0.91, "hydrogen_bonds_accepted": 1}, {"atoms": "Si6–O18", "group": "OH", "length_ang": 1.627, "bond_order": 0.78, "charge": -0.92, "hydrogen_bonds_accepted": 0}]}], "barrier": {"at_25_C_kJ_per_mol": {"ωB97M-V": 16.8, "PBE0-D3(BJ)": 26.4, "r²SCAN-D4": 21.7, "LC-ωPBE-D3(BJ)": 20.9, "ωB97M-V in C-PCM": 23.6}, "range_over_the_methods_kJ_per_mol": 9.6, "that_range_as_percent_of_ωB97M-V's_barrier": 57, "by_ωB97M-V_it_runs": "from the separate reactants to saddle 1", "its_parts_by_ωB97M-V_kJ_per_mol": {"energy_in_a_vacuum": -61.2, "the_continuum": -2.2, "zero_point_energy": 15.8, "thermal_enthalpy": -5.9, "minus_T_times_entropy": 70.4}, "the_same_rise_by_the_structures'_B3LYP-D4_kJ_per_mol": -1.5}, "rates": [{"celsius": 25, "barrier_by_ωB97M-V_kJ_per_mol": 16.8, "log10_of_the_rate_per_second_with_1_mol_per_L_of_etchant": {"ωB97M-V": 9.8, "PBE0-D3(BJ)": 8.2, "r²SCAN-D4": 9.0, "LC-ωPBE-D3(BJ)": 9.1, "ωB97M-V in C-PCM": 8.7}, "log10_of_the_dilute_rate_constant_from_the_separate_reactants_by_ωB97M-V_L_per_mol_s": 9.8}, {"celsius": 80, "barrier_by_ωB97M-V_kJ_per_mol": 29.9, "log10_of_the_rate_per_second_with_1_mol_per_L_of_etchant": {"ωB97M-V": 8.4, "PBE0-D3(BJ)": 8.8, "r²SCAN-D4": 9.5, "LC-ωPBE-D3(BJ)": 9.0, "ωB97M-V in C-PCM": 7.4}}, {"celsius": 160, "barrier_by_ωB97M-V_kJ_per_mol": 49.0, "log10_of_the_rate_per_second_with_1_mol_per_L_of_etchant": {"ωB97M-V": 7.0, "PBE0-D3(BJ)": 8.0, "r²SCAN-D4": 8.4, "LC-ωPBE-D3(BJ)": 7.5, "ωB97M-V in C-PCM": 6.2}}], "net_reaction": {"about": "That bond's reaction with the neutral reagent, between separate molecules in the continuum with no explicit water, each at 1 mol/L but for water, which is pure. Against eight measured equilibria, ωB97M-V's net reactions are 28 kJ/mol (109%) too favourable for the four in which HF replaces a borate's OH, and 6 (47%) off on average for the rest.", "smiles": "O + O=P(O)(O)O[Si](O)(O)N[SiH3] >> N[SiH3] + O=P(O)(O)O[Si](O)(O)O", "free_energy_at_25_C_kJ_per_mol": {"ωB97M-V": -34.3, "PBE0-D3(BJ)": -31.5, "r²SCAN-D4": -37.9, "LC-ωPBE-D3(BJ)": -29.1, "CCSD(T)": -34.0, "ωB97M-V in C-PCM": -39.6}, "energy_without_thermal_terms_by_ωB97M-V_kJ_per_mol": -15.3}, "other_saddles_or_held_points": {"about": "These are the structures' own B3LYP-D4 energies, with no thermal terms, above the reactants' complex. None is on the paths above.", "list": [{"between": ["the products' complex", "intermediate 1"], "is_a_saddle": true, "energy_kJ_per_mol": 38.8, "changing_bonds_ang": ["Si–N 2.75", "O–H 1.52", "O–H 1.39", "O–H 1.03", "O–H 1.07"]}]}, "starts_in_the_search": 10578, "series": ["Si(OH)₂R–NHSiH₃, in which what changes is the group R on the centre", "Si(OPO(OH)₂)(OH)₂–NHSiH₃ with each etchant"], "structures_ang": {"the separate cluster": ["O -1.229 -2.379 0.938", "P -1.022 -1.959 -0.573", "O -1.813 -2.811 -1.470", "O 0.541 -1.938 -0.850", "O -1.355 -0.430 -0.660", "Si -0.827 0.918 0.184", "O -0.561 0.235 1.651", "O -2.023 2.013 0.113", "N 0.556 1.636 -0.457", "Si 2.231 1.179 -0.323", "H -0.925 -1.688 1.571", "H 0.982 -2.806 -0.837", "H -0.129 0.725 2.366", "H -2.939 1.748 0.288", "H 0.372 2.398 -1.115", "H 2.731 0.523 -1.558", "H 3.053 2.390 -0.082", "H 2.358 0.244 0.815"], "the reactants' complex": ["O -0.675 -3.355 -2.526", "P -0.670 -1.921 -2.173", "O -0.071 -1.011 -3.281", "O -2.115 -1.409 -1.813", "O 0.203 -1.593 -0.897", "Si 0.535 -1.791 0.691", "O 1.338 -3.155 0.938", "O -0.722 -1.621 1.665", "N 1.671 -0.409 0.952", "Si 3.353 -0.501 0.219", "O -2.027 0.671 1.754", "O 0.584 1.798 -0.118", "P -0.418 1.902 -1.247", "O -0.890 3.401 -1.422", "O -1.734 1.067 -0.842", "O 0.009 1.413 -2.603", "O -1.534 4.629 0.805", "O 1.033 -4.911 -0.985", "O -0.309 2.663 2.276", "H -0.020 0.001 -3.029", "H -2.117 -0.466 -1.483", "H 1.263 -3.886 0.244", "H -1.245 -0.769 1.730", "H 1.203 0.466 0.534", "H 3.155 -0.967 -1.165", "H 3.890 0.869 0.289", "H 4.119 -1.454 1.041", "H 1.749 -0.202 1.960", "H -2.907 0.720 2.159", "H 0.175 2.381 1.458", "H -1.152 3.878 -0.568", "H -1.894 0.968 0.146", "H -2.491 4.610 0.960", "H -1.147 4.026 1.484", "H 0.403 -4.459 -1.596", "H 0.576 -5.716 -0.696", "H -1.475 1.391 2.159", "H 0.351 2.746 2.981"], "saddle 1": ["O 1.063 -3.626 -2.211", "P 0.745 -2.208 -1.915", "O 1.608 -1.131 -2.551", "O -0.788 -1.942 -2.255", "O 0.791 -1.954 -0.331", "Si 1.464 -1.271 0.988", "O 1.518 0.329 1.162", "O 2.542 -2.147 1.834", "N 0.005 -1.657 2.081", "Si -0.835 -3.258 1.827", "O -1.782 0.388 1.130", "O 0.668 2.102 -0.577", "P -0.165 1.741 -1.769", "O -0.917 2.959 -2.389", "O -1.226 0.626 -1.393", "O 0.620 1.167 -2.982", "O -2.210 4.326 -0.631", "O 3.304 -0.950 -0.459", "O -0.992 2.972 1.442", "H 1.046 0.235 -2.824", "H -1.077 -1.025 -2.024", "H 1.223 0.973 0.458", "H 3.443 -2.195 1.481", "H 0.273 -1.544 3.069", "H -1.575 -3.533 3.075", "H -1.745 -3.075 0.684", "H 0.204 -4.273 1.579", "H -0.691 -0.897 1.900", "H -2.729 0.247 1.288", "H -0.242 2.766 0.835", "H -1.452 3.521 -1.715", "H -1.460 0.529 -0.404", "H -3.162 4.143 -0.660", "H -1.891 3.933 0.218", "H 2.898 -0.870 -1.357", "H 3.715 -0.090 -0.278", "H -1.586 1.307 1.444", "H -0.603 3.382 2.230"], "intermediate 1": ["O -0.433 -3.809 -0.690", "P -0.449 -2.422 -1.190", "O 0.071 -2.284 -2.653", "O -1.904 -1.814 -1.110", "O 0.459 -1.435 -0.358", "Si 0.626 -0.793 1.174", "O -0.686 -0.003 1.807", "O 2.037 -0.975 2.011", "N 0.106 -2.505 2.005", "Si 1.325 -3.856 1.889", "O -2.109 1.938 0.406", "O 0.484 1.779 -1.803", "P -0.578 1.215 -2.713", "O -1.066 2.457 -3.596", "O -1.842 0.761 -1.849", "O -0.212 0.057 -3.598", "O -0.188 3.870 -0.170", "O 1.218 0.740 0.423", "O 1.372 2.894 1.813", "H -0.020 -1.338 -3.063", "H -1.969 -0.859 -1.398", "H -1.306 -0.477 2.381", "H 2.746 -0.340 1.828", "H -0.057 -2.321 3.004", "H 0.574 -5.126 1.840", "H 2.165 -3.662 0.698", "H 2.119 -3.779 3.130", "H -0.802 -2.828 1.650", "H -1.539 2.735 0.322", "H 2.263 3.277 1.839", "H -1.716 2.231 -4.284", "H -1.978 1.275 -0.963", "H -0.286 4.744 -0.575", "H 0.098 3.253 -0.887", "H 1.328 1.564 1.019", "H 0.888 1.071 -0.485", "H -1.601 1.317 0.976", "H 0.863 3.449 1.170"], "saddle 2": ["O -0.314 -3.882 -0.682", "P -0.322 -2.467 -1.098", "O 0.126 -2.256 -2.578", "O -1.758 -1.838 -0.910", "O 0.647 -1.547 -0.265", "Si 0.939 -1.009 1.290", "O -0.322 -0.301 2.107", "O 2.419 -1.261 1.982", "N 0.494 -2.796 2.026", "Si 1.690 -4.125 1.689", "O -1.781 1.728 0.917", "O 0.710 1.728 -1.380", "P -0.407 1.275 -2.334", "O -0.882 2.518 -3.167", "O -1.632 0.790 -1.442", "O -0.047 0.181 -3.293", "O -1.684 4.583 -1.816", "O 1.423 0.573 0.606", "O -0.099 3.833 0.273", "H 0.081 -1.277 -2.901", "H -1.811 -0.865 -1.126", "H -0.888 -0.832 2.685", "H 3.108 -0.610 1.783", "H 0.423 -2.693 3.047", "H 0.938 -5.393 1.615", "H 2.413 -3.838 0.441", "H 2.603 -4.143 2.849", "H -0.443 -3.093 1.728", "H -1.213 2.530 0.897", "H 0.399 3.207 -0.299", "H -1.215 3.323 -2.637", "H -1.708 1.210 -0.495", "H -2.618 4.508 -1.565", "H -1.176 4.467 -0.976", "H 1.574 1.286 1.247", "H 1.040 1.073 -0.390", "H -1.264 1.056 1.419", "H 0.560 4.358 0.751"], "intermediate 2": ["O -0.427 -3.882 -0.690", "P -0.352 -2.470 -1.118", "O 0.090 -2.313 -2.610", "O -1.736 -1.744 -0.925", "O 0.692 -1.615 -0.309", "Si 0.971 -0.989 1.223", "O -0.332 -0.286 2.014", "O 2.409 -1.310 1.992", "N 0.441 -2.780 2.012", "Si 1.597 -4.148 1.732", "O -1.626 1.633 0.820", "O 0.783 1.711 -1.638", "P -0.444 1.184 -2.485", "O -0.870 2.445 -3.331", "O -1.565 0.775 -1.522", "O -0.052 0.092 -3.443", "O -1.415 4.522 -1.839", "O 1.462 0.517 0.538", "O -0.285 3.867 0.648", "H 0.051 -1.348 -2.975", "H -1.729 -0.757 -1.166", "H -0.915 -0.812 2.580", "H 3.118 -0.674 1.815", "H 0.354 -2.644 3.027", "H 0.812 -5.398 1.670", "H 2.351 -3.924 0.489", "H 2.492 -4.176 2.906", "H -0.497 -3.054 1.699", "H -1.090 2.489 0.836", "H 0.669 3.713 0.545", "H -1.104 3.257 -2.771", "H -1.623 1.302 -0.180", "H -2.370 4.623 -1.697", "H -1.040 4.344 -0.947", "H 1.652 1.222 1.175", "H 1.014 1.190 -0.795", "H -1.119 0.931 1.343", "H -0.369 4.505 1.375"], "saddle 3": ["O -0.353 -3.872 -0.740", "P -0.276 -2.446 -1.108", "O 0.143 -2.233 -2.599", "O -1.640 -1.706 -0.856", "O 0.806 -1.634 -0.287", "Si 1.130 -0.837 1.116", "O -0.174 -0.255 1.941", "O 2.401 -1.380 1.990", "N 0.280 -3.025 2.128", "Si 1.453 -4.312 1.859", "O -1.586 1.684 0.832", "O 0.767 1.887 -1.683", "P -0.447 1.262 -2.491", "O -0.963 2.482 -3.342", "O -1.516 0.806 -1.492", "O -0.007 0.174 -3.430", "O -1.644 4.515 -1.856", "O 1.684 0.586 0.432", "O -0.370 3.973 0.593", "H 0.099 -1.263 -2.947", "H -1.645 -0.723 -1.114", "H -0.714 -0.860 2.471", "H 3.243 -0.922 1.841", "H 0.150 -2.837 3.125", "H 0.783 -5.629 1.715", "H 2.275 -4.064 0.658", "H 2.330 -4.354 3.053", "H -0.642 -3.237 1.739", "H -1.086 2.565 0.834", "H 0.584 3.867 0.439", "H -1.253 3.279 -2.785", "H -1.583 1.347 -0.170", "H -2.598 4.528 -1.680", "H -1.222 4.378 -0.977", "H 1.992 1.278 1.038", "H 1.094 1.352 -0.901", "H -1.047 1.008 1.341", "H -0.448 4.618 1.315"], "the products' complex": ["O 0.747 0.475 -1.640", "P -0.429 -0.419 -2.165", "O 0.189 -1.375 -3.232", "O -1.568 0.362 -2.713", "O -0.901 -1.306 -0.960", "Si -0.502 -2.276 0.331", "O -1.775 -2.389 1.304", "O 0.753 -1.581 1.119", "N 0.397 0.908 2.406", "Si 1.849 1.966 2.072", "O 2.811 -1.126 -0.562", "O -1.896 1.971 1.296", "P -1.534 2.676 0.015", "O -1.869 4.219 0.268", "O -0.099 2.508 -0.427", "O -2.526 2.284 -1.163", "O -3.338 -0.293 1.525", "O -0.133 -3.758 -0.229", "O 1.802 -3.114 -2.143", "H 0.843 -2.073 -2.891", "H 0.516 -0.048 1.997", "H -2.382 -1.591 1.402", "H 1.599 -1.444 0.616", "H 0.228 0.784 3.412", "H 2.812 1.630 3.141", "H 2.364 1.598 0.747", "H 1.392 3.363 2.173", "H 3.691 -0.814 -0.301", "H 2.360 -0.370 -0.991", "H -0.496 1.301 1.998", "H -1.659 4.803 -0.480", "H 0.431 1.320 -1.116", "H -2.192 1.559 -1.772", "H -2.828 0.550 1.397", "H 2.347 -3.687 -2.704", "H -4.002 -0.297 0.818", "H 2.419 -2.529 -1.642", "H 0.582 -3.784 -0.905"]}, "run_times": ["search by a learned potential (OrbMol-v2) plus a model of solvation (38 atoms): 777 s on 32 vCPUs (Intel Xeon).", "convergence of saddles, with the descents to their ends, by B3LYP-D4 in C-PCM water, in PySCF, 4 runs (38 atoms): 1,460 to 1,755 s each on 16 vCPUs (AMD EPYC).", "relaxation of the lowest candidates by B3LYP-D4 in C-PCM water, in PySCF, 5 runs (38 atoms): 960 to 1,573 s each on 16 vCPUs (AMD EPYC).", "vibrations by B3LYP-D4 in C-PCM water, in PySCF, 14 runs (38 atoms): 999 to 1,544 s each on 32 vCPUs (AMD EPYC, Intel Xeon).", "def2-TZVPD single points in PySCF, in four functionals in SMD water, and in ωB97M-V also in C-PCM and a vacuum, 9 runs (38 atoms): 976 to 1,308 s each on 16 vCPUs (AMD EPYC, Intel Xeon).", "search by a learned potential (OrbMol-v2) plus a model of solvation, 4 runs (14 to 20 atoms): 189 to 636 s each on 16 vCPUs (AMD EPYC, Intel Xeon).", "relaxation of the lowest candidates by B3LYP-D4 in C-PCM water, in PySCF, 4 runs (14 to 20 atoms): 146 to 240 s each on 8 vCPUs (AMD EPYC, Intel Xeon).", "vibrations by B3LYP-D4 in C-PCM water, in PySCF, 4 runs (14 to 20 atoms): 196 to 352 s each on 16 vCPUs (AMD EPYC, Intel Xeon).", "def2-TZVPD single points in PySCF, in four functionals in SMD water, and in ωB97M-V also in C-PCM and a vacuum, 6 runs (3 to 20 atoms): 18 to 464 s each on 4 vCPUs (AMD EPYC, Intel Xeon).", "search by a learned potential (OrbMol-v2) plus a model of solvation, 2 runs (3 to 7 atoms): 10 to 22 s each on 4 vCPUs (AMD EPYC).", "relaxation of the lowest candidates by B3LYP-D4 in C-PCM water, in PySCF, 2 runs (3 to 7 atoms): 17 to 19 s each on 4 vCPUs (AMD EPYC).", "vibrations by B3LYP-D4 in C-PCM water, in PySCF, 2 runs (3 to 7 atoms): 7 to 32 s each on 4 vCPUs (AMD EPYC)."]}